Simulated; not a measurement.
{"title": "SiH₂Cl* → SiH₂* + Cl*, at the two atoms of one dimer (Si–SiH₂Cl and Si–Cl) on Si(001)-2×1, with one Ge atom in the nearest like top site that isn't bonded to the site", "sort": "decomposition of an adsorbed fragment", "process": "epitaxy on Si from the vapour, or its doping, pretreatment or contamination", "equation": "SiH₂Cl* → SiH₂* + Cl*", "surface": "Si(001)-2×1, with one Ge atom in the nearest like top site that isn't bonded to the site: rows of dimers, eight to a cell. It is clean but for the reacting site. The site is the two atoms of one dimer (Si and Si), of which the first bears SiH₂Cl and the second Cl. In the equation, * marks a group on the surface.", "series": [{"series": "decomposition of an adsorbed fragment, as a guest atom changes (reaction: SiH₂Cl* → SiH₂* + Cl*; crystal: Si; face: (001)-2×1; cover of the other sites: none; other atom's group: Cl; at the two atoms of one dimer (Si–SiH₂Cl and Si–Cl))", "what_changes": "a guest atom", "here": "with one Ge atom in the nearest like top site that isn't bonded to the site"}, {"series": "decomposition of an adsorbed fragment, as the reaction changes (crystal: Si; face: (001)-2×1; cover of the other sites: none; other atom's group: Cl; a guest atom: with one Ge atom in the nearest like top site that isn't bonded to the site; at the two atoms of one dimer (Si–SiH₂Cl and Si–Cl))", "what_changes": "the reaction", "here": "SiH₂Cl* → SiH₂* + Cl*"}], "method": {"slab": "The slab has 7 atomic layers, and was built at the bulk's r²SCAN+rVV10 lattice constants. Its lowest two layers are held, as is the underside's ending of H. The top's reconstruction and cover were chosen, and weren't tested against others. For this record DFT relaxed all but the 64 held atoms of the slab's 149 (GeSi₁₁₂H₃₄Cl₂), in a periodic cell of 15.37 by 15.37 Å at 90° (2.36 nm²) that is 25 Å high.", "dft": "Plane-wave PAW DFT in our DFT code, with a cutoff of 510 eV (around which the plane waves fade out), the single k-point (0.25, 0.25), Gaussian smearing of 0.02 eV and a dipole correction. Structures were converged on r²SCAN+rVV10's own forces, to 0.03 eV/Å unless a doubt says otherwise, by our optimiser, in which a learned potential only chooses the next point. Each energy is then a single point with a search for lower electronic states, magnetic ones included. The values in HSE06-D3(BJ), rev-vdW-DF2 and RPBE are such single points on r²SCAN+rVV10's structures, and not those methods' own minima or saddles. RPBE has no dispersion term, so can put a state that dispersion binds, as it does a large adsorbed molecule, far too high.", "search": "Paths were searched with the potential PET-MAD (PET-MAD-S 1.6, learned from r²SCAN without spin), with D3(BJ) added. From 13 choices of reacting atoms it relaxed 99 poses with the bonds half made, tried to climb from 16 of them to saddles, and drove the bonds from 10 other starts, and found 11 paths, repeats included. The choices were of these sorts: the group's Cl moves to a surface Ge atom that is two bonds from its site, and its Si atom bonds to a surface Si atom that is bonded to its site; the group's Cl moves to a surface Ge atom that is two bonds from its site, and its Si atom bonds to a surface Si atom that is two bonds from its site; the group's Cl moves to a surface Ge atom that is two bonds from its site, and its Si atom bonds to a surface Si atom that is three or more bonds from its site; the group's Cl moves to a surface Si atom that is two bonds from its site, and its Si atom bonds to a surface Si atom that is bonded to its site; the group's Cl moves to a surface Si atom that is two bonds from its site, and its Si atom bonds to a surface Ge atom that is two bonds from its site; the group's Cl moves to a surface Si atom that is two bonds from its site, and its Si atom bonds to a surface Si atom that is three or more bonds from its site; the group's Cl moves to a surface Si atom that is three or more bonds from its site, and its Si atom bonds to a surface Si atom that is bonded to its site; the group's Cl moves to a surface Si atom that is three or more bonds from its site, and its Si atom bonds to a surface Ge atom that is two bonds from its site; and 2 more. 5 of the lowest paths were then tried in DFT. The record gives one that runs downhill from the gas if there is one, and otherwise the lowest, preferring those without side reactions. Each saddle has a negative curvature in DFT, and was followed down on both sides. A lower path, or another reaction altogether, may exist.", "zero_point_terms": "They are harmonic, from the vibrations of 13 atoms at and around the reacting bonds, with all the others held. Each is for r²SCAN+rVV10's own states, and needn't suit a method whose value is between others.", "warnings": "The optimiser's points go through the program's interface for dynamics, which can warn of a trajectory's energy whenever the search jumps to an unrelated structure. A real change of electronic state at a given structure shows against its single point, and is then listed as a doubt."}, "known_errors": ["This sort of step missed our check against measurements. Against a barrier that we estimated from the measured lifetime of SiH₃ on Si(001) and an assumed prefactor, with zero-point terms added and the lowest of our mechanisms, r²SCAN+rVV10 was 0.34 eV too low (36% of its size). On the same structures the error was 0.34 eV (37%) in HSE06-D3(BJ), 0.53 eV (56%) in rev-vdW-DF2, 0.40 eV (43%) in RPBE.", "In 94 random steps of this kind, a second search with two to four times the tries found a path more than 0.1 eV lower, or one with no barrier, in 6, where barriers averaged 1.0 eV. Six slower ones hadn't ended, and neither search can find a mechanism that wasn't among its routes.", "On our structures, mostly of non-metals, VASP's single points repeated 133 of r²SCAN+rVV10's barriers to 0.008 eV on average (1% of their mean size), and 159 reaction energies to 0.012 eV (1%). A finer k-mesh moved such values by under 0.01 eV on average (under 1%), and by 0.17 eV at most.", "Energies are electronic ones, extrapolated to no smearing, with no zero-point, thermal or entropy terms and no spin–orbit coupling. They hold for this slab and coverage, and the slab's size wasn't varied for this case."], "doubts": ["Some of these results are doubtful; see the notes after them."], "reacting_bonds": {"site_and_mechanism": "the group's Cl moves to a surface Si atom that is three or more bonds from its site, and its Si atom bonds to a surface Si atom that is two bonds from its site", "bonds_to_form": ["Cl147–Si10", "Si146–Si15"], "bonds_to_break": ["Si146–Cl147"]}, "outcome": "One saddle was found on the path.", "values": [{"quantity": "barrier", "definition": "The energy of the saddle less that of the surface before the step.", "eV": {"r²SCAN+rVV10": 0.56, "HSE06-D3(BJ)": 0.57, "rev-vdW-DF2": 0.49, "RPBE": 0.69}, "agreement": "The slab's 3 methods with dispersion span 0.08 eV, or 14% of r²SCAN+rVV10's value.", "zero_point_term_to_add_eV": {"r²SCAN+rVV10": -0.02}}, {"quantity": "reverse barrier", "definition": "The energy of the saddle less that of the path's end.", "eV": {"r²SCAN+rVV10": 1.16, "HSE06-D3(BJ)": 1.04, "rev-vdW-DF2": 0.78, "RPBE": 0.97}, "agreement": "The slab's 3 methods with dispersion span 0.38 eV, or 33% of r²SCAN+rVV10's value.", "zero_point_term_to_add_eV": {"r²SCAN+rVV10": -0.02}}, {"quantity": "reaction energy", "definition": "The energy of the path's end less that of the surface before the step. It's negative where the step releases energy. The product is the minimum in which this path ends, relaxed again from a start with unpaired spins, and may not be the lowest.", "eV": {"r²SCAN+rVV10": -0.6, "HSE06-D3(BJ)": -0.47, "rev-vdW-DF2": -0.29, "RPBE": -0.28}, "agreement": "The slab's 3 methods with dispersion agree on the sign, and span 0.31 eV, or 52% of r²SCAN+rVV10's value. RPBE, without dispersion, has the same sign as r²SCAN+rVV10.", "zero_point_term_to_add_eV": {"r²SCAN+rVV10": 0.0}}, {"quantity": "reaction energy to the lowest product found", "definition": "The same equation's energy, to the lowest product of a separate search over sites and conformers, which was built by rule and relaxed by DFT. No path to that product was calculated. This case's series take this value. Its route or site, before it relaxed: the group's Si atom bridges to a Si atom of the next dimer along the row, and what it loses takes that dimer's other atom. In it Si15 is bonded to Si27, Si31, Si16 and Si146; Si16 is bonded to Cl147, Si28, Si32 and Si15; Si146 is bonded to H149, H148, Si15 and Si11; Cl147 is bonded to Si16.", "eV": {"r²SCAN+rVV10": -0.8, "HSE06-D3(BJ)": -0.73, "rev-vdW-DF2": -0.69, "RPBE": -0.68}, "agreement": "The slab's 3 methods with dispersion agree on the sign, and span 0.11 eV, or 14% of r²SCAN+rVV10's value. RPBE, without dispersion, has the same sign as r²SCAN+rVV10."}], "rate_constants": {"about": "log₁₀ of rates in s⁻¹ over one saddle at one site, by harmonic transition-state theory. Each takes its method's energies, and r²SCAN+rVV10's quantum vibrations of the atoms that the zero-point terms cover, with those under 50 cm⁻¹ raised to that. The spread is that of the methods with dispersion. It isn't the whole error, since tunnelling, other paths, anharmonic motion and the other atoms' entropy are left out. None is given where a barrier is too low for the theory, or from a molecule that the method binds by under 3kT. They haven't been checked against measurements, and aren't rates of growth or etching.", "tables": [{"of": "From the surface before the step over the saddle.", "rates": [{"celsius": 400, "log10_per_second": {"r²SCAN+rVV10": 7.8, "HSE06-D3(BJ)": 7.8, "rev-vdW-DF2": 8.4, "RPBE": 6.9}, "spread_in_decades": 0.6}, {"celsius": 600, "log10_per_second": {"r²SCAN+rVV10": 8.8, "HSE06-D3(BJ)": 8.7, "rev-vdW-DF2": 9.2, "RPBE": 8.0}, "spread_in_decades": 0.5}, {"celsius": 800, "log10_per_second": {"r²SCAN+rVV10": 9.4, "HSE06-D3(BJ)": 9.3, "rev-vdW-DF2": 9.7, "RPBE": 8.8}, "spread_in_decades": 0.4}, {"celsius": 1000, "log10_per_second": {"r²SCAN+rVV10": 9.8, "HSE06-D3(BJ)": 9.7, "rev-vdW-DF2": 10.1, "RPBE": 9.3}, "spread_in_decades": 0.4}]}, {"of": "Backwards from the path's end over the saddle.", "rates": [{"celsius": 400, "log10_per_second": {"r²SCAN+rVV10": 4.0, "HSE06-D3(BJ)": 4.9, "rev-vdW-DF2": 6.9, "RPBE": 5.5}, "spread_in_decades": 2.9}, {"celsius": 600, "log10_per_second": {"r²SCAN+rVV10": 6.0, "HSE06-D3(BJ)": 6.7, "rev-vdW-DF2": 8.2, "RPBE": 7.1}, "spread_in_decades": 2.2}, {"celsius": 800, "log10_per_second": {"r²SCAN+rVV10": 7.3, "HSE06-D3(BJ)": 7.8, "rev-vdW-DF2": 9.1, "RPBE": 8.2}, "spread_in_decades": 1.8}, {"celsius": 1000, "log10_per_second": {"r²SCAN+rVV10": 8.1, "HSE06-D3(BJ)": 8.6, "rev-vdW-DF2": 9.6, "RPBE": 8.9}, "spread_in_decades": 1.5}]}]}, "notes": ["The search met a form of the surface 0.14 eV below the one that it began from, and energies count from the lower. A state that doesn't share that form may be too high by about as much.", "HSE06-D3(BJ)'s values are less sure, since the program warned of the surface before the step, the path's start, the saddle and the path's end (dispersion reference change)."], "states": {"about": "All of these are r²SCAN+rVV10's, unless a key names another method. An atom's number is its place in the cell, and a bonded neighbour is any atom within about 1.3 times the sum of the covalent radii, which at a saddle can be a mere contact. Energies count from the surface before the step, with any arriving gas far away. An imaginary wavenumber is from DFT's curvature along a direction that the optimiser's model gave, so its size is a lower limit. Stiff vibrations are the harmonic ones above 1300 cm⁻¹, of the atoms around the reacting bonds alone. Bader's charges are left out where their basins were doubtful, and on a slab with covalent bonds between like atoms, where their signs can mislead. Löwdin's are on another scale, and are too positive by the electrons that their orbitals miss, as their mean shows. Atoms' moments are Hirshfeld's. A slab's gap and edges are those of the whole thin slab at its k-points, surface states and underside included, so they aren't the material's own. Those points omit Γ, so they can overstate even the slab's gap, and serve only to compare states. The dipole is the whole cell's, and is positive where its positive end is on top.", "in_order": [{"state": "the surface before the step", "is": "a minimum", "energy_eV": 0.0, "lengths_Å": {"Cl147–Si10": 3.52, "Si146–Si15": 4.35, "Si146–Cl147": 2.08}, "stiff_vibrations_per_cm": [2221, 2235], "bonded_neighbours_Å": {"Si10": "Si22 2.33, Si26 2.33, Si9 2.35", "Si15": "Si16 2.32, Si31 2.37, Si27 2.39", "Si146": "H149 1.48, H148 1.48, Cl147 2.08, Si11 2.33", "Cl147": "Si146 2.08"}, "loewdin_charges_e": {"Si10": 0.26, "Si15": -0.13, "Si146": 0.64, "Cl147": -0.26, "mean of all atoms": 0.04}, "gap_eV": {"r²SCAN+rVV10": 0.69, "HSE06-D3(BJ)": 1.07}, "band_edges_from_the_vacuum_eV": {"r²SCAN+rVV10": {"highest_filled": -5.37, "lowest_empty": -4.68}, "HSE06-D3(BJ)": {"highest_filled": -5.54, "lowest_empty": -4.48}}, "dipole_e_Å": -0.34}, {"state": "the path's start", "is": "a minimum", "energy_eV": 0.0, "lengths_Å": {"Cl147–Si10": 3.52, "Si146–Si15": 4.35, "Si146–Cl147": 2.08}, "stiff_vibrations_per_cm": [2221, 2235], "bonded_neighbours_Å": {"Si10": "Si22 2.33, Si26 2.33, Si9 2.35", "Si15": "Si16 2.32, Si31 2.37, Si27 2.39", "Si146": "H149 1.48, H148 1.48, Cl147 2.08, Si11 2.33", "Cl147": "Si146 2.08"}, "loewdin_charges_e": {"Si10": 0.26, "Si15": -0.13, "Si146": 0.64, "Cl147": -0.26, "mean of all atoms": 0.04}, "gap_eV": {"r²SCAN+rVV10": 0.69, "HSE06-D3(BJ)": 1.07}, "dipole_e_Å": -0.34}, {"state": "the saddle", "is": "a saddle", "energy_eV": 0.56, "lengths_Å": {"Cl147–Si10": 2.29, "Si146–Si15": 3.06, "Si146–Cl147": 2.51}, "angles_deg": {"Si146–Cl147–Si10": 114, "Cl147–Si146–Si15": 153}, "imaginary_wavenumber_per_cm": 175, "stiff_vibrations_per_cm": [2204, 2242], "bonded_neighbours_Å": {"Si10": "Cl147 2.29, Si22 2.34, Si26 2.35, Si9 2.49", "Si15": "Si16 2.35, Si27 2.38, Si31 2.40", "Si146": "H149 1.48, H148 1.48, Si11 2.37, Cl147 2.51", "Cl147": "Si10 2.29, Si146 2.51"}, "loewdin_charges_e": {"Si10": 0.3, "Si15": -0.14, "Si146": 0.53, "Cl147": -0.17, "mean of all atoms": 0.04}, "gap_eV": {"r²SCAN+rVV10": 0.53, "HSE06-D3(BJ)": 0.89}, "dipole_e_Å": -0.22}, {"state": "the path's end", "is": "a minimum", "energy_eV": -0.6, "lengths_Å": {"Cl147–Si10": 2.08, "Si146–Si15": 2.4, "Si146–Cl147": 4.24}, "stiff_vibrations_per_cm": [2166, 2189], "bonded_neighbours_Å": {"Si10": "Cl147 2.08, Si22 2.36, Si26 2.36, Si9 2.40", "Si15": "Si27 2.35, Si16 2.39, Si31 2.40, Si146 2.40", "Si146": "H148 1.49, H149 1.49, Si15 2.40, Si11 2.41", "Cl147": "Si10 2.08"}, "loewdin_charges_e": {"Si10": 0.38, "Si15": 0.01, "Si146": 0.36, "Cl147": -0.23, "mean of all atoms": 0.04}, "moments_muB": {"cell": 0.0, "Si16": -0.58, "Si9": 0.57}, "gap_eV": {"r²SCAN+rVV10": 0.64, "HSE06-D3(BJ)": 0.97}, "dipole_e_Å": -0.31}]}, "structures": {"about": "Positions in Å of the reacting groups and the atoms that hold them, with the vacuum along +z. The slab is periodic in its plane, so two bonded atoms may be printed a cell apart. The minima and saddles are r²SCAN+rVV10's.", "the path's start": "Si9 0.64 7.68 15.28; Si10 2.87 7.69 14.54; Si11 8.32 7.69 14.94; Si15 8.29 11.51 15.23; Si16 10.50 11.56 14.54; Si22 3.74 5.66 13.79; Si26 3.73 9.72 13.80; Si27 7.80 9.67 13.78; Si31 7.78 13.35 13.81; Si146 7.50 7.68 17.13; Cl147 5.42 7.60 16.97; H148 7.91 6.49 17.90; H149 7.82 8.91 17.88", "the saddle": "Si9 0.78 7.69 15.40; Si10 3.21 7.69 14.84; Si11 8.16 7.79 14.85; Si15 8.27 11.34 15.17; Si16 10.53 11.55 14.54; Si22 3.72 5.68 13.75; Si26 3.76 9.70 13.75; Si27 7.83 9.68 13.51; Si31 7.73 13.29 13.87; Si146 6.72 8.96 16.33; Cl147 4.64 7.58 16.61; H148 6.83 9.14 17.79; H149 5.81 9.92 15.66", "the path's end": "Si9 0.81 7.69 14.94; Si10 3.21 7.68 14.94; Si11 8.35 7.88 14.97; Si15 8.45 11.29 14.99; Si16 10.83 11.49 14.92; Si22 3.73 5.69 13.79; Si26 3.77 9.67 13.80; Si27 7.86 9.60 13.46; Si31 7.75 13.32 13.90; Si146 7.66 9.60 16.50; Cl147 3.92 7.64 16.90; H148 8.06 9.59 17.94; H149 6.17 9.65 16.41"}, "notes_on_the_results": {"doubts": ["A further relaxation, which began with an unpaired electron on each lone dangling bond, lowered the path's end by 0.27 eV in r²SCAN+rVV10, and the values use that form. The way to it wasn't calculated, and any other state with two such bonds may be too high by about as much.", "The program warned of the lowest product in HSE06-D3(BJ) (dispersion reference change)."]}, "run_times": ["relaxations with the learned potential PET-MAD and D3(BJ) (149 atoms): 86 s on 8 vCPUs (AMD EPYC).", "r²SCAN+rVV10 relaxation in our DFT code, with the learned potential PET-MAD choosing the steps, 16 runs (149 to 151 atoms): 72 to 425 s each on 16 vCPUs (AMD EPYC, Intel Xeon).", "r²SCAN+rVV10 single point in our DFT code, with a search for lower electronic states, 21 runs (149 atoms): 133 to 527 s each on 16 vCPUs (AMD EPYC, Intel Xeon).", "search for the step's paths with the learned potential PET-MAD and D3(BJ) (149 atoms): 3,208 s on 16 vCPUs (Intel Xeon).", "r²SCAN+rVV10 search for saddles and their ends in our DFT code, with the learned potential PET-MAD choosing the steps, 2 runs (149 atoms): 1,568 to 2,097 s each on 16 vCPUs (AMD EPYC, Intel Xeon).", "rev-vdW-DF2 single point in our DFT code, with a search for lower electronic states, 2 runs (149 atoms): 80 to 152 s each on 16 vCPUs (AMD EPYC, Intel Xeon).", "RPBE single point in our DFT code, with a search for lower electronic states, 2 runs (149 atoms): 64 to 65 s each on 16 vCPUs (AMD EPYC, Intel Xeon).", "HSE06-D3(BJ) single point in our DFT code, with a search for lower electronic states (149 atoms): 20 s on one H200.", "rev-vdW-DF2 single points on 2 structures in our DFT code, with a search for lower electronic states (149 atoms): 254 s on 16 vCPUs (AMD EPYC).", "RPBE single points on 2 structures in our DFT code, with a search for lower electronic states (149 atoms): 168 s on 16 vCPUs (AMD EPYC).", "HSE06-D3(BJ) single points on 2 structures in our DFT code, with a search for lower electronic states (149 atoms): 49 s on one H200.", "r²SCAN+rVV10 force constants by finite differences in our DFT code, 6 runs (149 atoms): 1,212 to 7,343 s each on 16 vCPUs (AMD EPYC, Intel Xeon).", "rev-vdW-DF2 single points on 3 structures in our DFT code, with a search for lower electronic states (149 atoms): 894 s on 16 vCPUs (Intel Xeon).", "RPBE single points on 3 structures in our DFT code, with a search for lower electronic states (149 atoms): 194 s on 16 vCPUs (AMD EPYC).", "HSE06-D3(BJ) single points on 3 structures in our DFT code, with a search for lower electronic states (149 atoms): 69 s on one H100.", "search for the lowest product with the learned potential PET-MAD and D3(BJ) (149 atoms): 830 s on 16 vCPUs (AMD EPYC).", "HSE06-D3(BJ) single point in our DFT code, with a search for lower electronic states (149 atoms): 751 s on 16 vCPUs (AMD EPYC)."]}